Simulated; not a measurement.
{"formula": "Ca2ScSbO6", "space_group": "C2/m", "property": "orbital make-up of the electronic states", "method": {"name": "r²SCAN, with Löwdin's projections of the states", "program": "our DFT code", "known_error": "In our tests on 61 crystals, our DFT code and VASP agreed within 0.05 eV on a centre and 1 point on a share nine times in ten, but another choice of orbitals often changes a share by 10 to 60% of itself, and typically moves a centre by 0.1 eV, or by 0.3 for an early metal's d and 0.7 for a metal's p."}, "notes": ["Our DFT code projects the states on free atoms' orbitals, made orthogonal by Löwdin's method, and our own script averages over energy, so counts and shares are approximate.", "A shell's centre is the mean energy of the middle 80% of its filled states, over all its element's atoms, and its marks are the means around their 10% and 90% points. Its count includes its share of the bonds, so a formally empty shell has one too.", "What a shell has below the lowest energy that is counted, as in the 2s bands of N, O and F, is left out, so its count can be short.", "Energies are from the valence-band top, and states are counted down to −12 eV, or −17 for Sb 5s. A shell may have gaps between its marks, so its centre is a mean and needn't be a level. Weight in a distant band can pull a mark far out, and the centre too.", "The shares of the highest filled and the lowest empty state are means over any states that are degenerate with them. Those within 0.3 eV can differ, since a flatter band nearby can outweigh that state.", "The rest of the states lies in shells that aren't named, such as most elements' outer s, or in no orbital, as between the atoms. Most metals' empty p shells aren't projected on, so their neighbours' counts and shares take in part of that weight.", "The empty d shell of Ca is projected on for the shares, and not for the counts.", "The d shells of Ca and Sc are wide enough to take in part of the neighbours' states, so their weight in the filled states can be too high.", "These states are calculated without spin–orbit coupling, which would split Sb 5p.", "The remaining notes are on the crystal's structure and ground state.", "The gap in r²SCAN is typically 20 to 30% too narrow, by our tests."], "caution": "The crystal's structure or ground state is in some doubt; see the notes after the results.", "structure": {"cell": {"a": 9.606, "b": 5.604, "c": 5.577, "beta": 125.1}, "sites": [["Ca", "4i", 0.2486, 0, 0.7295], ["Sc", "2a", 0, 0, 0], ["Sb", "2d", 0, 0.5, 0.5], ["O", "4i", 0.2584, 0, 0.1559], ["O", "8j", 0.0569, 0.2547, 0.315]], "relaxed_in": "r²SCAN", "starting_structure": "a calculated one from the Alexandria database"}, "values": {"filled_shells": {"Sc 3d": {"electrons_per_atom": 1.2, "centre_eV": -2.46, "lower_mark_eV": -4.6, "upper_mark_eV": -1.0}, "Sb 5s": {"electrons_per_atom": 0.6, "centre_eV": -7.31, "lower_mark_eV": -7.5, "upper_mark_eV": -7.2}, "Sb 5p": {"electrons_per_atom": 1.1, "centre_eV": -4.18, "lower_mark_eV": -4.6, "upper_mark_eV": -3.4}, "O 2p": {"electrons_per_atom": 5.2, "centre_eV": -1.78, "lower_mark_eV": -4.4, "upper_mark_eV": -0.4}}, "shares_within_0.3_eV_of_the_valence_band_top_percent": {"O 2p": 96, "Ca 3d": 2, "Sc 3d": 1, "the rest": 1}, "shares_within_0.3_eV_of_the_conduction_band_bottom_percent": {"Sc 3d": 46, "Sb 5s": 28, "O 2p": 13, "Ca 3d": 4, "the rest": 8}, "shares_of_the_highest_filled_state_percent": {"O 2p": 96, "Ca 3d": 3, "the rest": 1}, "shares_of_the_lowest_empty_state_percent": {"Sc 3d": 47, "Sb 5s": 29, "O 2p": 12, "Ca 3d": 4, "the rest": 9}}, "ground_state": {"method": "r²SCAN", "program": "our DFT code", "energy_above_hull_meV_per_atom": 23, "magnetic_order": "none"}, "notes_on_the_results": {"notes": ["The remaining notes are on the crystal's structure and ground state.", "The crystal lies 23 meV per atom above another structure of this formula, one from the Materials Project in space group P2_1/c."]}, "run_times": {"this_property": ["Our DFT code, r²SCAN single point with density of states, 2 runs (10 atoms, 6×6×6 k-mesh, 12×12×12 k-mesh for the density of states): 20 to 21 s each on 16 vCPUs (AMD EPYC).", "Of these, the runs added for the analysis of the shells (methods run: r²SCAN) used 5.3 vCPU-minutes.", "Of these, the runs added for the analysis of the band edges (methods run: r²SCAN) used 5.6 vCPU-minutes.", "A calculation may also rest on runs that weren't added for it."]}}